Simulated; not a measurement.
{"formula": "Tl2AgSn3S8", "space_group": "R3m", "property": "Bader charges", "method": {"name": "r²SCAN+rVV10, with Bader's analysis of the density", "program": "our DFT code", "known_error": "In our tests on over 100 crystals, our DFT code's and VASP's mean charges of an element differed by 0.01 e in the median, and by about 0.3 e at most, in perchlorates, where our DFT code's match a calculation with all the electrons."}, "notes": ["Sites are numbered by element in the order of the structure's list, and are given only where an element's atoms differ by 0.05 e or more.", "A Bader charge is not an oxidation state: in a salt it's usually smaller, and in an alloy it also counts how the atoms share the space.", "Our own script averages the atoms' charges, and gives any maximum of the density on a bond between two like atoms of a non-metal or metalloid to those atoms.", "Electrons between the atoms, as in an electride, count as an atom's unless the density has a maximum there.", "The values leave out spin–orbit coupling.", "The remaining notes are on the crystal's structure and ground state.", "r²SCAN+rVV10 can give a metal moments that are too large, or that the real one lacks, and can choose the wrong order."], "caution": "The crystal's structure or ground state is in some doubt; see the notes after the results.", "structure": {"cell": {"a": 7.422, "c": 23.864}, "sites": [["Tl", "3a", 0, 0, 0], ["Tl", "3a", 0, 0, 0.3557], ["Ag", "3a", 0, 0, 0.503], ["Sn", "9b", 0.1636, 0.8364, 0.833], ["S", "3a", 0, 0, 0.2252], ["S", "3a", 0, 0, 0.7692], ["S", "9b", 0.1611, 0.8389, 0.1063], ["S", "9b", 0.1716, 0.8284, 0.5604]], "relaxed_in": "r²SCAN+rVV10", "starting_structure": "a calculated one from the Alexandria database"}, "values": {"mean_charges_e": {"Tl": 0.65, "Ag": 0.57, "Sn": 1.7, "S": -0.87}, "charges_of_unlike_sites_e": {"S1": -0.93, "S2": -0.91, "S3": -0.88, "S4": -0.83}, "mean_basin_volumes_Å3": {"Tl": 35.8, "Ag": 16.5, "Sn": 14.5, "S": 28.5}}, "ground_state": {"method": "r²SCAN+rVV10", "program": "our DFT code", "energy_above_hull_meV_per_atom": 66, "magnetic_order": "ferromagnetic"}, "notes_on_the_results": {"notes": ["The basins leave out 5% of the cell, where the density is under 0.001 electrons per bohr³.", "The remaining notes are on the crystal's structure and ground state.", "The Ag ions lie on a symmetry axis and, by a rough count from the net moment, may have their d level partly filled. Uniform strains that split it led to no clearly lower state, but no run started from a Jahn–Teller distortion that alternates from ion to ion. So r²SCAN+rVV10 could have missed a gap that needs such a distortion, or an order of the orbitals or charges.", "The ground state's Fermi level lies about 0.3 eV below a gap of about 0.4 eV, with 1 hole between them for every 14 atoms."]}, "run_times": {"this_property": ["Our DFT code, r²SCAN+rVV10 single point with Bader charges (14 atoms, 400 k-points, spin-polarised): 1.8 min on 16 vCPUs (Intel Xeon)."]}}